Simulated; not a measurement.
{"formula": "Rb2PuF6", "space_group": "P-3m1", "property": "orbital make-up of the electronic states", "method": {"name": "r²SCAN+U (U = 1 eV on Pu), with Löwdin's projections of the states", "program": "dft", "known_error": "We haven't tested it with a U on an f shell, and without a U another choice of orbitals often changes a share by 10 to 60% of itself, and typically moves a centre by 0.1 eV, or by 0.3 for an early metal's d and 0.7 for a metal's p."}, "notes": ["The DFT code projects the states on free atoms' orbitals, made orthogonal by Löwdin's method, and our own script averages over energy, so counts and shares are approximate.", "A shell's centre is the mean energy of the middle 80% of its filled states, over all its element's atoms, and its marks are the means around their 10% and 90% points. Its count includes its share of the bonds, so a formally empty shell has one too.", "What a shell has below the lowest energy that is counted, as in the 2s bands of N, O and F, is left out, so its count can be short.", "Energies are from the valence-band top, and states are counted down to −12 eV, or −17 for Rb 4p. A shell may have gaps between its marks, so its centre is a mean and needn't be a level. Weight in a distant band can pull a mark far out, and the centre too.", "The U lowers the filled states of the shell that it acts on and raises the empty ones, so these figures depend on its size.", "In reality the 5f states of Pu are much changed by spin–orbit coupling and by correlation, which are left out, so their figures are only a rough guide.", "The shares of the highest filled and the lowest empty state are means over any states that are degenerate with them. Those within 0.3 eV can differ, since a flatter band nearby can outweigh that state.", "The rest of the states lies in shells that aren't named, such as most elements' outer s, or in no orbital, as between the atoms. Most metals' empty p shells aren't projected on, so their neighbours' counts and shares take in part of that weight.", "The d shell of Pu is wide enough to take in part of the neighbours' states, so its weight in the filled states can be too high.", "These states are calculated without spin–orbit coupling, which would split Rb 4p.", "The remaining notes are on the crystal's structure and ground state.", "With spin–orbit coupling a gap in r²SCAN+U is usually too narrow, so it needn't be nearer the real one than the gap without.", "r²SCAN+U can choose the wrong magnetic order, or give one to a crystal that really has none."], "caution": "The crystal's structure or ground state is in some doubt; see the notes after the results.", "structure": {"cell": {"a": 6.395, "c": 4.672}, "sites": [["Rb", "2d", "1/3", "2/3", 0.2923], ["Pu", "1a", 0, 0, 0], ["F", "6i", 0.1668, 0.8332, 0.7611]], "relaxed_in": "r²SCAN+U (U = 1 eV on Pu)", "starting_structure": "a calculated one from the Open Quantum Materials Database"}, "values": {"filled_shells": {"Rb 4p": {"electrons_per_atom": 6.0, "centre_eV": -8.56, "lower_mark_eV": -8.7, "upper_mark_eV": -8.4}, "Pu 6d": {"electrons_per_atom": 1.2, "centre_eV": -3.78, "lower_mark_eV": -5.4, "upper_mark_eV": -3.3}, "Pu 5f": {"electrons_per_atom": 4.7, "centre_eV": -1.17, "lower_mark_eV": -3.4, "upper_mark_eV": -0.1}, "F 2p": {"electrons_per_atom": 5.5, "centre_eV": -3.02, "lower_mark_eV": -4.0, "upper_mark_eV": -2.3}}, "shares_within_0.3_eV_of_the_valence_band_top_percent": {"Pu 5f": 78, "F 2p": 20, "the rest": 2}, "shares_within_0.3_eV_of_the_conduction_band_bottom_percent": {"Pu 5f": 91, "F 2p": 7, "the rest": 2}, "shares_of_the_highest_filled_state_percent": {"Pu 5f": 78, "F 2p": 20, "the rest": 2}, "shares_of_the_lowest_empty_state_percent": {"Pu 5f": 91, "F 2p": 7, "the rest": 2}, "other_spins_edge_below_the_valence_band_top_eV": 2.07, "other_spins_edge_above_the_conduction_band_bottom_eV": 0.99, "top_and_bottom_have_opposite_spins": false}, "ground_state": {"method": "r²SCAN+U", "program": "dft", "energy_above_hull_meV_per_atom": 54, "magnetic_order": "ferromagnetic", "kind_of_order_is_decided_in_this_method": false}, "notes_on_the_results": {"notes": ["The highest energy at which Rb 4p holds most of the states is −8.37 eV, and the next band begins 4.10 eV above that.", "The remaining notes are on the crystal's structure and ground state.", "The crystal lies 54 meV per atom above another structure of this formula, one built by analogy with a form of Rb₂ThF₆, in space group P-62m.", "The ground state's moments on plutonium are the spins alone, without the orbital moments that spin–orbit coupling brings. The real moments on plutonium, and their order, may be quite different, or they may vanish.", "The magnetic order is undecided, since the lowest states are too close to rank with confidence.", "An order of the f orbitals strains the crystal by up to 0.9% and shifts atoms by up to 0.06 Å, which is averaged out in the structure that is given.", "The electrons with a U may settle in several states, and this is the lowest that a search found in this cell."]}, "run_times": {"this_property": ["r²SCAN+U single point with density of states (9 atoms, 150 k-points, 1,200-point k-mesh for the density of states, spin-polarised): 99 s on 16 vCPUs (Intel Xeon)."]}}